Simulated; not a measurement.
{"series": "Ni on Ti's site in different crystals", "what_changes": "the host, in order of its band gap", "about": "These values are gathered from the members' own records, and the series may have further members that aren't given here. A pair of members is compared in the methods that have both. The methods disagree on it if two put it in opposite orders, each by more than any stated margin, and it's otherwise too close to tell if one is within that margin. Signs are counted likewise. A percentage is null where the mean size is within the margin. Agreement between methods doesn't show that they're right.", "quantities": [{"quantity": "the donor level, at which it stops being positive, in eV below the conduction-band bottom", "methods_and_checks": ["Each member is one guest atom in a supercell at one k-point, corrected for the cell's size, and usually by a larger cell in r²SCAN, which in narrow gaps has four. With VASP its structures were searched for in PBEsol and relaxed in r²SCAN, with rVV10 where that is named. The hybrids HSE06 and DD-RSH-CAM, in our DFT code, start mainly from those and from each other's, and r²SCAN's levels are set against HSE06's band edges, so the three aren't independent. Spin–orbit coupling is left out. Where an element has several sites, members may be on different ones. A value that isn't settled is left out, and the members' own records have further doubts. On 104 measured levels r²SCAN was 14% of the gap off on average, which passed our mark. It missed on 3d metals on a site and in Ge. On 105 measured levels HSE06 was 13% of the gap off on average, which passed our mark. It missed on 3d metals on a site, on interstitials and in Ge. On 98 measured levels DD-RSH-CAM was 16% of the gap off on average, which passed our mark. It missed on 3d metals on a site, on interstitials, in Ge, on single acceptors, on interstitial hydrogen and on 3d metals. The tests of the method as it's run here weren't blind: the calculation, and our rules for which values count, were refined after results on those cases had been seen, though nothing was fitted to them. In earlier blind tests against measurement, all three passed our mark on hydrogen and missed it on single donors, and r²SCAN passed it on 3d metals and missed it on single acceptors. A level in the gap is never negative, so the tally of signs says nothing here."], "members": [{"member": "PbTiO3 (P4mm)", "note": "It isn't settled in HSE06 and DD-RSH-CAM. In DD-RSH-CAM a state came from a start with a further trapped hole, which r²SCAN wasn't given.", "r²SCAN": 2.9}, {"member": "TiO2 (P4_2/mnm)", "note": "It is (+2/0) in r²SCAN. It isn't settled in HSE06 and DD-RSH-CAM.", "r²SCAN": 3.09}, {"member": "BaTiO3 (P4mm)", "note": "It is (+2/0) in r²SCAN. It isn't settled in HSE06 and DD-RSH-CAM. The host is probably unstable at 0 K.", "r²SCAN": 2.9}, {"member": "SrTiO3 (Pm-3m)", "note": "None is counted, though there may be one, in r²SCAN. It isn't settled in HSE06 and DD-RSH-CAM. The host is probably unstable at 0 K."}, {"member": "TiO2 (I4_1/amd)", "note": "It is (+2/0) in r²SCAN. It isn't settled in HSE06 and DD-RSH-CAM. It was also given starting structures that our other runs suggested, which other members may have lacked.", "r²SCAN": 2.71}, {"member": "BaTiO3 (R3m)", "note": "It is (+2/0) in r²SCAN. It isn't settled in HSE06 and DD-RSH-CAM.", "r²SCAN": 3.38}, {"member": "Pb2ZrTiO6 (R3m)", "note": "It is (+2/0) in r²SCAN. It is (+2/−1) in HSE06. It is (+2/−2) in DD-RSH-CAM.", "r²SCAN": 3.67, "HSE06": 3.5, "DD-RSH-CAM": 3.8}]}, {"quantity": "the acceptor level, at which it turns negative, in eV above the valence-band top", "methods_and_checks": ["Each member is one guest atom in a supercell at one k-point, corrected for the cell's size, and usually by a larger cell in r²SCAN, which in narrow gaps has four. With VASP its structures were searched for in PBEsol and relaxed in r²SCAN, with rVV10 where that is named. The hybrids HSE06 and DD-RSH-CAM, in our DFT code, start mainly from those and from each other's, and r²SCAN's levels are set against HSE06's band edges, so the three aren't independent. Spin–orbit coupling is left out. Where an element has several sites, members may be on different ones. A value that isn't settled is left out, and the members' own records have further doubts. On 104 measured levels r²SCAN was 14% of the gap off on average, which passed our mark. It missed on 3d metals on a site and in Ge. On 105 measured levels HSE06 was 13% of the gap off on average, which passed our mark. It missed on 3d metals on a site, on interstitials and in Ge. On 98 measured levels DD-RSH-CAM was 16% of the gap off on average, which passed our mark. It missed on 3d metals on a site, on interstitials, in Ge, on single acceptors, on interstitial hydrogen and on 3d metals. The tests of the method as it's run here weren't blind: the calculation, and our rules for which values count, were refined after results on those cases had been seen, though nothing was fitted to them. In earlier blind tests against measurement, all three passed our mark on hydrogen and missed it on single donors, and r²SCAN passed it on 3d metals and missed it on single acceptors. A level in the gap is never negative, so the tally of signs says nothing here."], "members": [{"member": "PbTiO3 (P4mm)", "note": "It isn't settled in HSE06 and DD-RSH-CAM. In DD-RSH-CAM a state came from a start with a further trapped hole, which r²SCAN wasn't given.", "r²SCAN": 0.24}, {"member": "TiO2 (P4_2/mnm)", "note": "It isn't settled in HSE06 and DD-RSH-CAM.", "r²SCAN": 1.01}, {"member": "BaTiO3 (P4mm)", "note": "It is (0/−2) in r²SCAN. It isn't settled in HSE06 and DD-RSH-CAM. The host is probably unstable at 0 K.", "r²SCAN": 0.98}, {"member": "SrTiO3 (Pm-3m)", "note": "It is (0/−2) in r²SCAN. It isn't settled in HSE06 and DD-RSH-CAM. The host is probably unstable at 0 K.", "r²SCAN": 1.4}, {"member": "TiO2 (I4_1/amd)", "note": "It isn't settled in HSE06 and DD-RSH-CAM. It was also given starting structures that our other runs suggested, which other members may have lacked.", "r²SCAN": 1.62}, {"member": "BaTiO3 (R3m)", "note": "It is (0/−2) in r²SCAN. It isn't settled in HSE06 and DD-RSH-CAM.", "r²SCAN": 1.23}, {"member": "Pb2ZrTiO6 (R3m)", "note": "It is (+2/−1) in HSE06. It is (+2/−2) in DD-RSH-CAM.", "r²SCAN": 1.05, "HSE06": 0.42, "DD-RSH-CAM": 0.62}]}, {"quantity": "formation energy from the elements at 0 K, with the Fermi level in mid-gap, in eV", "methods_and_checks": ["The guest comes from its element at 0 K, and any atom that it replaces returns to its own, so no compound limits their chemical potentials. The Fermi level is in the middle of HSE06's gap, and each method has its own lowest charge there. The elements have r²SCAN's structures and magnetic orders in each method, but for weak moments and moves worth under 0.05 eV, and any change that r²SCAN found in a larger supercell is added in each. Unless it's noted otherwise, the r²SCAN and rev-vdW-DF2 values are VASP's, shifted by our DFT code's difference from it on single points in r²SCAN. The HSE06 value comes from the same code and supercells as its levels, with no dispersion forces. The rev-vdW-DF2 value comes from single points in VASP on r²SCAN's structures and spins, at each charge within 0.5 eV of the lowest in r²SCAN. HSE06's and rev-vdW-DF2's formation energies haven't been checked against measurements."], "members": [{"member": "PbTiO3 (P4mm)", "note": "In DD-RSH-CAM a state came from a start with a further trapped hole, which r²SCAN wasn't given.", "r²SCAN": 6.72, "rev-vdW-DF2": 7.09}, {"member": "TiO2 (P4_2/mnm)", "r²SCAN": 6.95, "rev-vdW-DF2": 7.24}, {"member": "BaTiO3 (P4mm)", "note": "The host is probably unstable at 0 K.", "r²SCAN": 7.42, "rev-vdW-DF2": 7.85}, {"member": "SrTiO3 (Pm-3m)", "note": "The host is probably unstable at 0 K.", "r²SCAN": 7.58, "rev-vdW-DF2": 7.92}, {"member": "TiO2 (I4_1/amd)", "note": "The charge in mid-gap is −1 in r²SCAN, 0 in rev-vdW-DF2. It was also given starting structures that our other runs suggested, which other members may have lacked.", "r²SCAN": 8.34, "rev-vdW-DF2": 8.31}, {"member": "BaTiO3 (R3m)", "r²SCAN": 7.36, "rev-vdW-DF2": 7.77}, {"member": "Pb2ZrTiO6 (R3m)", "note": "HSE06's value rests on elemental Ni and Ti, and a hybrid is poorly suited to a magnetic metal.", "r²SCAN": 6.64, "HSE06": 5.86, "rev-vdW-DF2": 7.08}], "agreement": {"margin": 0.1, "all methods": {"on_each_member's_sign": {"agree": 7, "disagree": 0}, "on_each_pair's_order": {"agree": 18, "disagree": 0, "too_close_to_tell": 3}}, "rev-vdW-DF2 against r²SCAN": {"on_each_member's_sign": {"agree": 7, "disagree": 0}, "on_each_pair's_order": {"agree": 18, "disagree": 0, "too_close_to_tell": 3}, "mean_difference": 0.321, "mean_absolute_difference_as_percent_of_the_mean_size": 4.5, "mean_absolute_difference_in_changes_between_members_as_percent_of_their_mean_size": 24.1}}}]}